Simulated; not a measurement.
{"formula": "SrMg2(PO4)2", "space_group": "P-3", "property": "large polarons", "method": {"name": "r²SCAN, by Fröhlich's model and Feynman's solution of it, from the band masses, the Born charges and the vibrations at Γ", "program": "dft", "known_error": "In our tests on six simple semiconductors and halides, the electrons' coupling lay within 20% of the value that follows from measurements in five (listed by Devreese, arXiv:cond-mat/0004497) and was half of it in CuCl (whose measured phonon we took from memory), and holes, edges of d or f bands and compounds of Pb, Bi or Po weren't tested."}, "notes": ["Masses are in electron masses, at the polar phonons' energy from each band edge, and α is the Fröhlich coupling. The model leaves out short-range forces, which can trap a carrier whatever its α.", "Here k is in the reciprocal vectors of the cell that is given.", "The remaining notes are on the crystal's structure and ground state.", "The gap in r²SCAN is typically 20 to 30% too narrow, by our tests."], "values": {"electron_frohlich_coupling": 3.76, "electron_polaron_binding_meV": 184, "electron_polaron_mass_m_e": 1.2, "hole_frohlich_coupling": null, "hole_polaron_binding_meV": null, "hole_polaron_mass_m_e": null, "mean_longitudinal_polar_phonon_meV": 46}, "structure": {"cell": {"a": 5.234, "c": 7.845}, "sites": [["Sr", "1a", 0, 0, 0], ["Mg", "2d", "1/3", "2/3", 0.3038], ["P", "2d", "1/3", "2/3", 0.7367], ["O", "2d", "1/3", "2/3", 0.5442], ["O", "6g", 0.0373, 0.4122, 0.8051]], "relaxed_in": "r²SCAN", "starting_structure": "a calculated one, made by putting other elements into a structure from the Materials Project or the Crystallography Open Database and relaxing it with the learned potential PET-OMat"}, "ground_state": {"method": "r²SCAN", "program": "dft", "energy_above_hull_meV_per_atom": 24, "magnetic_order": "none"}, "notes_on_the_results": {"notes": ["ε∞ is 2.35 and ε₀ is 6.99, and 1/ε∞ − 1/ε₀, as a mean over directions, is 0.279. The longitudinal polar modes that screen most lie between 12 and 148 meV. One mean stands for them only roughly.", "Electrons, at Γ: the conductivity mass is 0.51, and α uses ⟨√m⟩² = 0.51. Summed over the polar modes, α is 3.76, and with a mean phonon of 46 meV the length √(ħ/2mω) is 12.7 Å. The polaron is bound by 184 meV, and its mass is 1.2.", "Holes, at Γ: the conductivity mass is 6.9, and α uses ⟨√m⟩² = 7.5, over 2 bands. Summed over the polar modes, α is 14.71, and with a mean phonon of 46 meV the length √(ħ/2mω) is 3.3 Å. The polaron is bound by 1180 meV, and its mass is 16000. With the band's anisotropy, the coupling is taken to add to the polaron's mass as α = 19.19 would in a round band. The bands' mixing, which is left out, would make the polaron heavier. By direction and band, the masses run from about 3.0 to 44 or more, so one mass stands for them only roughly. The polaron's binding and mass are unsure, since so strongly coupled a carrier may well trap itself and hop, which a large polaron's model doesn't describe. None of these numbers for the holes counts as a value, since in r²SCAN another valley at a point near k = (0.67, −0.33, 0.06), or a flat stretch of the band, lies within 0.05 eV of their edge, and the model leaves that out."]}, "run_times": {"this_property": ["r²SCAN DFPT Γ-point phonons, permittivity and Born charges with their ground state (13 atoms, 48 k-points, further k-points of its own for the field's response): 16 s on 16 vCPUs (AMD EPYC).", "r²SCAN single point with band energies, 4 runs (13 atoms, 48 k-points): from 7 s to 18 s (both of those: bands at 21 k-points) on 4 vCPUs, summing to 50 s.", "Together these used 7.6 vCPU-minutes."]}}